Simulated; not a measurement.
{"series": "Loss of MeCp from Rh(MeCp)Z (Z neutral) as a radical, in the gas", "what_changes": "the ligand Z, which stays", "about": "These values are gathered from the members' own records, and the series may have further members that aren't given here. A pair of members is compared in the methods that have both. The methods disagree on it if two put it in opposite orders, each by more than any stated margin, and it's otherwise too close to tell if one is within that margin. Signs are counted likewise. A percentage is null where the mean size is within the margin. Agreement between methods doesn't show that they're right.", "quantities": [{"quantity": "the reaction's enthalpy at 298 K, in kJ/mol", "methods_and_checks": ["Single points, in Gaussian bases, on PBE0-D3(BJ) structures, with shared vibrational and spin–orbit terms. CCSD(T) is in a triple-zeta basis, with MP2's correction to quadruple zeta. A member may never have been made. The check that follows covers only the members that are marked as within it. On 30 measured transition metals' bond enthalpies (nearly all to F, Cl or methyl, and none of them to Zr or Hf), ωB97M-V is off by a mean of 18 kJ/mol (4.8%), and passes the marks that were set beforehand."], "members": [{"member": "Rh(MeCp)(cod) (Z = cod, 1,5-cyclooctadiene)", "note": "ωB97M-V's reaction energy is 32 kJ/mol below CCSD(T)'s 430 (both electronic), so the main value is unsure. Its own record has more doubts.", "ωB97M-V": 382.1, "PBE0-D3(BJ)": 374.2, "r²SCAN-D4": 374.5, "ωB97M(2)": 431.7, "CCSD(T)": 413.6}, {"member": "Rh(MeCp)(chd) (Z = chd, 1,3-cyclohexadiene)", "note": "ωB97M-V's reaction energy is 42 kJ/mol below CCSD(T)'s 486 (both electronic), so the main value is unsure. Its own record has more doubts.", "ωB97M-V": 429.2, "PBE0-D3(BJ)": 432.2, "r²SCAN-D4": 436.6, "ωB97M(2)": 486.3, "CCSD(T)": 471.4}, {"member": "Rh(MeCp)(C4H6) (Z = C4H6, butadiene)", "note": "ωB97M-V's reaction energy is 43 kJ/mol below CCSD(T)'s 473 (both electronic), so the main value is unsure. Its own record has more doubts.", "ωB97M-V": 415.1, "PBE0-D3(BJ)": 419.0, "r²SCAN-D4": 424.7, "ωB97M(2)": 472.8, "CCSD(T)": 458.0}], "agreement": {"margin": 4.0, "all methods": {"on_each_member's_sign": {"agree": 3, "disagree": 0}, "on_each_pair's_order": {"agree": 3, "disagree": 0}}, "PBE0-D3(BJ) against ωB97M-V": {"on_each_member's_sign": {"agree": 3, "disagree": 0}, "on_each_pair's_order": {"agree": 3, "disagree": 0}, "mean_difference": -0.333, "mean_absolute_difference_as_percent_of_the_mean_size": 1.2, "mean_absolute_difference_in_changes_between_members_as_percent_of_their_mean_size": 25.1}, "r²SCAN-D4 against ωB97M-V": {"on_each_member's_sign": {"agree": 3, "disagree": 0}, "on_each_pair's_order": {"agree": 3, "disagree": 0}, "mean_difference": 3.13, "mean_absolute_difference_as_percent_of_the_mean_size": 2.0, "mean_absolute_difference_in_changes_between_members_as_percent_of_their_mean_size": 36.5}, "ωB97M(2) against ωB97M-V": {"on_each_member's_sign": {"agree": 3, "disagree": 0}, "on_each_pair's_order": {"agree": 3, "disagree": 0}, "mean_difference": 54.8, "mean_absolute_difference_as_percent_of_the_mean_size": 13.4, "mean_absolute_difference_in_changes_between_members_as_percent_of_their_mean_size": 17.2}, "CCSD(T) against ωB97M-V": {"on_each_member's_sign": {"agree": 3, "disagree": 0}, "on_each_pair's_order": {"agree": 3, "disagree": 0}, "mean_difference": 38.9, "mean_absolute_difference_as_percent_of_the_mean_size": 9.5, "mean_absolute_difference_in_changes_between_members_as_percent_of_their_mean_size": 24.2}}}]}